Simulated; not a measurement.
{"formula": "KNaSc2Cl8", "space_group": "P2/m", "property": "refractive index and optical absorption", "method": {"name": "r²SCAN+rVV10 by independent particles, moved to HSE06's gap, without excitons, local fields, phonons or spin–orbit coupling", "program": "dft", "known_error": "In our tests on 54 crystals with direct gaps over 1.2 eV, it missed the refractive index measured below the gap by 3% on average, while Abbe numbers were about a quarter too high, and absorption near the edge was often only half the measured."}, "notes": ["The onsets rest on HSE06's gap, which is too narrow in such halides, and leave out excitons, which lower a real edge and so take back part of that error. In our tests on five, that gap lay from 1.5 eV under the measured edge of absorption to 0.3 above it.", "The remaining notes are on the crystal's structure and ground state.", "The gap of a halide in r²SCAN+rVV10 is typically 25 to 35% too narrow, by our tests."], "structure": {"cell": {"a": 6.141, "b": 7.68, "c": 6.658, "beta": 92.22}, "sites": [["K", "1a", 0, 0, 0], ["Na", "1b", 0, 0.5, 0], ["Sc", "2l", 0.5, 0.2546, 0.5], ["Cl", "2m", 0.275, 0, 0.6258], ["Cl", "2n", 0.2681, 0.5, 0.6379], ["Cl", "4o", 0.281, 0.2667, 0.1902]], "relaxed_in": "r²SCAN+rVV10", "starting_structure": "a calculated one from the Alexandria database"}, "values": {"refractive_index_at_long_wavelengths": 1.74, "electronic_permittivity": 3.03, "refractive_index_at_589_nm": 1.77, "refractive_index_at_589_nm_by_polarisation": {"at 33° from a": 1.71, "along b": 1.78, "at 35° from c": 1.83}, "birefringence_at_long_wavelengths": 0.105, "birefringence_at_589_nm": 0.12, "abbe_number": 30, "onset_of_direct_absorption_at_1_per_μm_eV": 4.72, "onset_above_band_gap_eV": 0.04, "onset_of_direct_absorption_at_10_per_μm_eV": 5.41, "direct_absorption_at_589_nm_per_μm": 0, "efficiency_of_an_ideal_solar_cell_0.5_μm_thick_by_direct_absorption_percent": 0.0}, "ground_state": {"method": "r²SCAN+rVV10", "program": "dft", "energy_above_hull_meV_per_atom": 61, "magnetic_order": "none"}, "notes_on_the_results": {"notes": ["Every transition is moved up by 1.10 eV, which makes the least direct gap 4.69 eV, as in HSE06. That is also its band gap.", "The transition across r²SCAN+rVV10's least direct gap, at Γ, is weak: its Kane energy 2|p|²/m is 0.06 eV, as a mean over polarisations. The first transition at that point whose mean Kane energy is 1 eV or more lies 0.80 eV higher.", "Some polarisation reaches 1 per μm at 4.69 eV, and at 5.39 eV all of them do, a spread of 0.70 eV.", "Up to 12 eV, the mean ε₂, smoothed, has peaks of 3.5 at 5.6 eV, 3.1 at 6.3 eV and 4.2 at 8.1 eV."]}, "run_times": {"this_property": ["HSE06 single point with band energies (12 atoms, 3×3×3 k-mesh, bands at 3 k-points): 38 s on 16 vCPUs (AMD EPYC).", "r²SCAN+rVV10 single point with independent-particle optics, 2 runs (12 atoms, 60 k-points): 18 s (1 k-point for the optics, 39 empty bands) and 4.3 min (67 empty bands) on 4 vCPUs (AMD EPYC).", "Together these used 29 vCPU-minutes."]}}